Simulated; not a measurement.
{"formula": "BaTi2As2", "space_group": "I4/mmm", "property": "plasma frequency and Fermi velocity", "method": {"name": "r²SCAN", "program": "The DFT code and BoltzTraP2 26.3.1", "known_error": "In our tests on 28 metals, its plasma frequencies missed the measured ones by 13% in the median and were mostly too high, most of all in the magnets Fe and FeSn, at 1.7 and 2.6 times the measured."}, "notes": ["BoltzTraP2 interpolated the bands from 381 irreducible k-points. The sums over the Fermi surface are at 300 K, without spin–orbit coupling. The plasma frequency is Drude's, unscreened. All electrons are taken to have one mean free path λ, which isn't calculated. Correlations that make electrons heavier are left out.", "These are the figures of the magnetic order that is given, and can change much with that order."], "caution": "The crystal's structure or ground state is in some doubt; see the notes after the results.", "structure": {"cell": {"a": 4.146, "c": 13.749}, "sites": [["Ba", "2a", 0, 0, 0], ["Ti", "4d", 0, 0.5, 0.25], ["As", "4e", 0, 0, 0.3611]], "relaxed_in": "r²SCAN", "starting_structure": "a calculated one from the Alexandria database"}, "values": {"plasma_frequency_eV": 2.82, "rms_fermi_velocity_1e5_m_per_s": 3.0, "resistivity_times_mean_free_path_1e-16_ohm_m2": 18.9, "lowest_plasma_frequency_eV": 2.36, "highest_plasma_frequency_eV": 3.03, "resistivity_times_mean_free_path_along_best_axis_1e-16_ohm_m2": 16.4, "resistivity_times_mean_free_path_along_worst_axis_1e-16_ohm_m2": 27.2}, "ground_state": {"method": "r²SCAN", "program": "dft", "energy_above_hull_meV_per_atom": 80, "magnetic_order": "antiferromagnetic", "kind_of_order_is_decided_in_this_method": false}, "notes_on_the_results": {"notes": ["The plasma frequency is 3.03 eV in the ab plane and 2.36 along c, with a root mean square of 2.82. On their own k-mesh, these sums have 0.80 states per eV and atom at the Fermi level.", "The resistivity times λ is 16.4 × 10⁻¹⁶ Ω m² in the ab plane and 27.2 along c, with a harmonic mean of 18.9.", "The remaining notes are on the crystal's structure and ground state.", "The magnetic order is undecided, since the lowest states are too close to rank with confidence. Only some starts reach its moments, and DFT often gives such a metal moments that the real one lacks, so this one's may not be real."]}, "run_times": {"this_property": ["r²SCAN single point with band energies, 5 runs (10 atoms, 400 k-points, spin-polarised): from 27 s (bands at 69 k-points) to 48 s (bands at 320 k-points) on 16 vCPUs, summing to 3.0 min.", "BoltzTraP2, band interpolation and Boltzmann transport, 3 runs (10 atoms, 14 bands): from 3 s (69 irreducible k-points) to 4 s (381 irreducible k-points) on 4 vCPUs (AMD EPYC), summing to 11 s.", "Together these used 48 vCPU-minutes."]}}